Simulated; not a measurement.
{"formula": "Mn6GaGe", "space_group": "P-6m2", "property": "optical response and colour of a metal", "method": {"name": "r²SCAN", "program": "dft", "known_error": "In our tests on 21 metals, its reflectance near 633 nm missed the measured one by 4 percentage points in the median, but by 19 to 28 in copper, TiN and AuAl₂, and in an earlier test by 38 in VN."}, "notes": ["The spectrum is that of independent particles, without local fields or spin–orbit coupling. The free electrons' damping isn't calculated, but taken as 0.1 eV. The transitions between bands are smeared by 0.1 eV, and their lifetimes, which would smooth peaks and dips, are left out.", "A reflectance is a flat surface's at normal incidence, and the colour is that of its mirror reflection in daylight. They and ε are means over polarisations. The film is free-standing and has that mean ε, and the sunlight is AM1.5G. The sphere is far smaller than the wavelength, and a value for a range is a mean over photon energy.", "These are the figures of the magnetic order that is given, and can change much with that order. The plasma energy and colour can be far off if the moments are false. Its magnetic order, with its orbitals, has less symmetry than the structure, and so adds to any difference between polarisations. Domains, or warmth, would average that part out.", "The lowest plasmon is taken as the first energy at which ε₁ rises through zero with an ε₂ under 2, or under 5 if that zero is sharp. The strongest peak of energy loss can lie far higher. Over 8 eV ε₁ often grazes zero, so the plasmon can be many eV wide, and another zero could have counted. Its energy hasn't been tested against measurement.", "The remaining notes are on the crystal's structure and ground state.", "r²SCAN can give a metal moments that are too large, or that the real one lacks, and can choose the wrong order.", "r²SCAN's large moments on Mn made several metals' volumes over 5% too large in our tests."], "caution": "The crystal's structure or ground state is in some doubt; see the notes after the results.", "values": {"unscreened_plasma_energy_of_free_electrons_eV": 2.98, "polarisation_of_plasmon_and_onset": "across c", "lowest_plasmon_eV": 16.41, "interband_onset_eV": null, "reflectance_percent": {"450 nm": 47, "550 nm": 49, "633 nm": 52, "650 nm": 52}, "permittivity_at_633_nm": {"ε1": 1.4, "ε2": 19}, "interband_ε2": {"0.5 eV": 66, "0.75 eV": 49, "1 eV": 35, "1.25 eV": 27, "1.5 eV": 23, "2 eV": 18, "3 eV": 15, "5 eV": 9.6}, "colour_CIELAB": {"L*": 75, "a*": 1, "b*": 2, "C*": 2}, "sunlight_absorbed_by_an_opaque_piece_percent": 45, "daylight_through_a_10_nm_film_percent": 26, "width_of_hyperbolic_range_eV": null, "absorption_of_a_small_sphere_in_water_um2_per_um3": {"400 to 700 nm": 14, "700 to 1350 nm": 5.5}, "mean_interband_ε2_from_800_to_2500_nm": 38}, "structure": {"cell": {"a": 5.385, "c": 4.401}, "sites": [["Mn", "3j", 0.5006, 0.4994, 0], ["Mn", "3k", 0.8337, 0.1663, 0.5], ["Ga", "1a", 0, 0, 0], ["Ge", "1d", "1/3", "2/3", 0.5]], "relaxed_in": "r²SCAN", "starting_structure": "a calculated one from the Materials Project"}, "ground_state": {"method": "r²SCAN", "program": "dft", "energy_above_hull_meV_per_atom": 31, "magnetic_order": "ferrimagnetic"}, "notes_on_the_results": {"notes": ["The free electrons' plasma energy is 2.98 eV (3.1 across c and 2.7 along c). The plasmon is given for light polarised across c, where the crystal conducts best. That polarisation's ε₁ first rises through zero at 1.20 eV, but with an ε₂ of 28 that is too damped to count as a plasmon. The lowest zero that is sharp, or has little loss, is the plasmon at 16.41 eV.", "For light polarised across c, the ε₂ of the transitions between bands is already over 1 at 0.3 eV, the lowest energy that is looked at, so no onset is given. A clear window, in which it stays under 1 just above the plasmon, is looked for only where the plasmon lies under 5 eV.", "At 633 nm, by axis, ε is 1.8 + 19i across c and 0.62 + 17i along c. Depending on the polarisation, the reflectance runs from 50 to 53%, a contrast of 3 points.", "The absorption of a small sphere of it in water has no strong, clear peak between 0.5 and 5 eV, but rises to 49 μm² per μm³ by 5 eV. The sphere's plasmon needs ε₁ near −3.5 and a small ε₂.", "From 3.90 eV to 5.26 eV, ε₁ is negative for one polarisation and positive for another, and that is the widest of several such stretches. But to count as hyperbolic it has to be larger in size than ε₂ in both, and no such range is 0.05 eV wide. Within that stretch it comes nearest at 5.08 eV, where ε is −0.77 + 9.4i across c and 0.90 + 9.9i along c.", "The order of its spins splits polarisations that the structure makes alike, so its contrast between polarisations and any hyperbolic range may owe something to that order, and aren't given as values.", "The remaining notes are on the crystal's structure and ground state.", "A non-collinear magnetic order, of which none was calculated, is likely to be lower.", "In its magnetic order, a distortion strains the crystal by up to 0.5% and shifts atoms by up to 0.09 Å, which is averaged out in the structure that is given."]}, "run_times": {"this_property": ["r²SCAN single point with independent-particle optics (8 atoms, 1,100 k-points, 65 empty bands, spin-polarised): 25 min on 4 vCPUs (AMD EPYC 9R05)."]}}